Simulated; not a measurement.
{"material": "amorphous Al₀.₉Hf₀.₁O₁.₅₅ on Si", "family": "amorphous insulators on silicon, germanium and other cubic channels", "design": {"channel": "Si", "host": "Al", "guest": "Hf", "share": 0.1, "nitrogen": 0}, "what": "one periodic stack of amorphous Al₀.₉Hf₀.₁O₁.₅₅ and Si(001), with two interfaces", "formula": "Al46Hf5O95Si88", "method": "A stack is periodic, with two abrupt interfaces on Si(001), and has no native oxide, interlayer, hydrogen or fixed charge. The insulator has just enough extra anions to take the electrons of the faces' cut bonds. The insulator was melted and quenched between the faces by the learned potential PET-MAD, with every mass set to 25 u, under restraints that keep the channel whole, its back bonds free of anions, the anions apart and the film unpolarised. Then r²SCAN relaxed it for up to about eight steps at one k-point, with the channel's inner planes held, and lined up the two sides by the potentials at their atoms. The insulator's edges are medians over 6 cells of the glass alone, which PET-MAD quenched and r²SCAN relaxed. They are from PBE0 with 1/ε∞ of exact exchange, in one snapshot of PET-MAD's zero-point and 300 K vibrations. The channel's edges are HSE06's at r²SCAN's lattice, with the valence edge raised as spin–orbit coupling raises r²SCAN's. The code is our DFT code, but for the channel's lattice and spin–orbit shift and the glass's ε∞, which are VASP's.", "check_against_measurements": {"summary": "This method failed its check, against internal photoemission from one group on 12 channels and photoemission from seven groups on silicon. Between channels, a change in the insulator's conduction edge over the channel's valence edge was 0.68 eV off (root mean square), where 0.5 was allowed and predicting no change gives 0.70. A change of insulator was 0.69 eV off for electrons, against 0.64, and 0.87 for holes, against 0.92. Without silica, both were about twice as far off as predicting no change. Against internal photoemission, the conduction edges of insulators other than silica lay 0.5 eV too low on silicon, on average, and 0.5 eV too high on germanium. Barriers for holes were 0.7 eV too high on average, and Al₂O₃'s and HfO₂'s on silicon 0.9 to 2.3 eV too high. Nine of the alloy channels weren't compared, SiGe among them. The channel's gap, which the barrier for electrons subtracts, is unchecked, as are the density, the permittivity and the bonds.", "properties": {}}, "caveats": ["The potential feels no long-range field, and it sets where the ions near the interface end up, and so the interface's dipole. Melting eight pairs again in r²SCAN moved their mean barriers by up to 0.7 eV, and the standard errors leave that out.", "A stack has a gap if r²SCAN gives it over 0.3 eV at its one k-point. The others are averaged in, and the mean is unsound if they are the majority.", "By our own rule, a cell is partly crystallised if its cations' strongest Bragg peak is over half a perfect crystal's. Glassy ones have 0.15 to 0.4 of it, and some lie between.", "The hybrid's gaps of these glasses can miss those of real films by about 2 eV either way. Silica's is 9.9 eV against a measured 8.9 (Afanas'ev and Stesmans, 2000)."], "why_null": "On silicon, melts by this potential put the conduction edges of Al₂O₃, AlN and ZrO₂ 0.9 to 1.7 eV below those from internal photoemission, so such melts' barriers are left null where the cations are mostly Al or mostly Zr.", "against_photoemission": "This very pair wasn't compared. In the check's Al₂O₃ on Si, the insulator's conduction edge over the channel's valence edge is 1.37 eV below the median of 4 series of measurements (whose values span 0.6 eV), and the barrier for holes is 1.87 eV above the median of 6 series of measurements (whose values span 1.0 eV). This design may miss by another amount.", "this_stack": {"electron_barrier_ev": null, "hole_barrier_ev": null, "r2scan_gap_at_one_k_point_ev": 0.754}, "mean_of_all_stacks": {"electron_barrier_ev": null, "hole_barrier_ev": null, "percent_with_a_gap": 90.0}, "partly_crystallised": false, "strongest_bragg_peak_of_the_cations": 0.195, "mean_atom_of_the_channel_faces": {"bonds_to_insulator_anions": 1.938, "bonds_to_insulator_cations": 0.0, "bonds_along_the_face": 0.0, "share_with_under_four_bonds": 0.062}, "largest_force_left_ev_angstrom": 0.046, "quench_ps": 13.8, "structure_from_learned_potential": {"lattice_angstrom": [[10.88, 0.0, 0.0], [0.0, 10.88, 0.0], [0.0, 0.0, 30.993]], "sites_fractional": [["Si", 0.0317, 0.0298, 0.4228], ["Si", 0.2165, 0.2422, 0.4401], ["Si", 0.9878, 0.4959, 0.4423], ["Si", 0.2922, 0.7699, 0.4434], ["Si", 0.475, 0.0032, 0.4369], ["Si", 0.7852, 0.2835, 0.4393], ["Si", 0.5399, 0.5358, 0.4413], ["Si", 0.7323, 0.7632, 0.4414], ["Si", 0.1218, 0.3871, 0.3954], ["Si", 0.3673, 0.1424, 0.3953], ["Si", 0.1358, 0.8625, 0.3969], ["Si", 0.3857, 0.6264, 0.3969], ["Si", 0.636, 0.3861, 0.3965], ["Si", 0.8733, 0.1363, 0.3919], ["Si", 0.6219, 0.8911, 0.3951], ["Si", 0.8743, 0.6388, 0.3997], ["Si", 0.0061, 0.2576, 0.3497], ["Si", 0.2513, 0.0041, 0.3519], ["Si", 0.0006, 0.7503, 0.3525], ["Si", 0.2551, 0.5042, 0.3525], ["Si", 0.5046, 0.2582, 0.3529], ["Si", 0.7513, 0.0036, 0.3505], ["Si", 0.5033, 0.7554, 0.3515], ["Si", 0.7577, 0.5087, 0.3518], ["Si", 0.125, 0.125, 0.3072], ["Si", 0.375, 0.375, 0.3072], ["Si", 0.125, 0.625, 0.3072], ["Si", 0.375, 0.875, 0.3072], ["Si", 0.625, 0.125, 0.3072], ["Si", 0.875, 0.375, 0.3072], ["Si", 0.625, 0.625, 0.3072], ["Si", 0.875, 0.875, 0.3072], ["Si", 0.0, 0.0, 0.2633], ["Si", 0.25, 0.25, 0.2633], ["Si", 0.0, 0.5, 0.2633], ["Si", 0.25, 0.75, 0.2633], ["Si", 0.5, 0.0, 0.2633], ["Si", 0.75, 0.25, 0.2633], ["Si", 0.5, 0.5, 0.2633], ["Si", 0.75, 0.75, 0.2633], ["Si", 0.125, 0.375, 0.2194], ["Si", 0.375, 0.125, 0.2194], ["Si", 0.125, 0.875, 0.2194], ["Si", 0.375, 0.625, 0.2194], ["Si", 0.625, 0.375, 0.2194], ["Si", 0.875, 0.125, 0.2194], ["Si", 0.625, 0.875, 0.2194], ["Si", 0.875, 0.625, 0.2194], ["Si", 0.0, 0.25, 0.1755], ["Si", 0.25, 0.0, 0.1755], ["Si", 0.0, 0.75, 0.1755], ["Si", 0.25, 0.5, 0.1755], ["Si", 0.5, 0.25, 0.1755], ["Si", 0.75, 0.0, 0.1755], ["Si", 0.5, 0.75, 0.1755], ["Si", 0.75, 0.5, 0.1755], ["Si", 0.125, 0.125, 0.1316], ["Si", 0.375, 0.375, 0.1316], ["Si", 0.125, 0.625, 0.1316], ["Si", 0.375, 0.875, 0.1316], ["Si", 0.625, 0.125, 0.1316], ["Si", 0.875, 0.375, 0.1316], ["Si", 0.625, 0.625, 0.1316], ["Si", 0.875, 0.875, 0.1316], ["Si", 0.9994, 0.0032, 0.0883], ["Si", 0.2504, 0.2455, 0.0886], ["Si", 0.0012, 0.497, 0.0853], ["Si", 0.2483, 0.7482, 0.0865], ["Si", 0.5063, 0.9948, 0.0883], ["Si", 0.7481, 0.2489, 0.0887], ["Si", 0.4931, 0.5091, 0.0867], ["Si", 0.7514, 0.7417, 0.0859], ["Si", 0.1193, 0.356, 0.0431], ["Si", 0.3824, 0.1232, 0.0468], ["Si", 0.1266, 0.8818, 0.045], ["Si", 0.3603, 0.6209, 0.0378], ["Si", 0.6246, 0.3806, 0.0477], ["Si", 0.8657, 0.1179, 0.0444], ["Si", 0.614, 0.8569, 0.0429], ["Si", 0.878, 0.6209, 0.0383], ["Si", 0.9698, 0.2525, 0.9978], ["Si", 0.2727, 0.9909, 0.0026], ["Si", 0.9869, 0.7784, 0.0002], ["Si", 0.2554, 0.4578, 0.9976], ["Si", 0.4807, 0.2753, 0.006], ["Si", 0.7618, 0.9643, 0.0048], ["Si", 0.4631, 0.7683, 0.9933], ["Si", 0.7644, 0.468, 0.9986], ["O", 0.12, 0.1238, 0.4486], ["Al", 0.1755, 0.3107, 0.6275], ["Al", 0.0246, 0.149, 0.681], ["O", 0.5849, 0.6004, 0.8689], ["Al", 0.5797, 0.4507, 0.5327], ["O", 0.7194, 0.637, 0.6136], ["O", 0.4724, 0.8386, 0.8604], ["O", 0.4418, 0.8945, 0.6642], ["O", 0.9849, 0.5681, 0.7139], ["O", 0.3456, 0.7041, 0.5861], ["O", 0.8336, 0.1173, 0.7574], ["O", 0.3445, 0.3041, 0.7292], ["O", 0.8582, 0.8974, 0.81], ["Hf", 0.5893, 0.0378, 0.6584], ["Al", 0.0994, 0.834, 0.9085], ["O", 0.7018, 0.9016, 0.6479], ["Al", 0.1805, 0.1139, 0.9121], ["O", 0.3725, 0.229, 0.5573], ["Al", 0.3461, 0.7777, 0.6384], ["Hf", 0.9668, 0.4728, 0.8292], ["O", 0.8397, 0.233, 0.5708], ["O", 0.9956, 0.8127, 0.8653], ["Al", 0.2569, 0.3803, 0.7719], ["O", 0.835, 0.6079, 0.8499], ["O", 0.601, 0.2936, 0.5524], ["O", 0.0194, 0.0079, 0.7081], ["O", 0.0558, 0.9997, 0.794], ["O", 0.9419, 0.2745, 0.7036], ["Al", 0.2739, 0.7831, 0.7788], ["O", 0.4812, 0.4756, 0.5773], ["Al", 0.6472, 0.4723, 0.7548], ["O", 0.2195, 0.4853, 0.5575], ["O", 0.122, 0.2459, 0.5743], ["O", 0.3688, 0.8851, 0.9861], ["O", 0.6726, 0.1659, 0.8159], ["O", 0.2975, 0.0905, 0.8707], ["O", 0.3012, 0.9255, 0.8046], ["Al", 0.6883, 0.5805, 0.8283], ["Al", 0.5719, 0.1244, 0.7711], ["Al", 0.493, 0.3171, 0.6998], ["O", 0.3707, 0.5763, 0.8765], ["Al", 0.8987, 0.2268, 0.9026], ["O", 0.5244, 0.4956, 0.7163], ["Al", 0.2774, 0.793, 0.5441], ["O", 0.9604, 0.1452, 0.6295], ["O", 0.8726, 0.8723, 0.9917], ["Al", 0.3059, 0.1649, 0.7017], ["O", 0.6085, 0.2576, 0.7392], ["O", 0.8335, 0.7922, 0.5613], ["O", 0.0501, 0.7589, 0.9543], ["O", 0.534, 0.3403, 0.8795], ["O", 0.5618, 0.3623, 0.648], ["Al", 0.4092, 0.9806, 0.851], ["Al", 0.5542, 0.1951, 0.852], ["Al", 0.242, 0.3191, 0.5416], ["O", 0.7537, 0.6547, 0.6912], ["O", 0.2703, 0.5297, 0.7414], ["O", 0.0503, 0.5459, 0.486], ["O", 0.3509, 0.9354, 0.5509], ["O", 0.9068, 0.1264, 0.8555], ["O", 0.7074, 0.0069, 0.959], ["Al", 0.9617, 0.4317, 0.6819], ["Al", 0.4207, 0.9156, 0.7206], ["O", 0.6805, 0.0324, 0.5412], ["O", 0.5871, 0.4588, 0.8067], ["O", 0.1844, 0.2724, 0.8907], ["Al", 0.776, 0.7627, 0.6478], ["Al", 0.3908, 0.6009, 0.7141], ["O", 0.7361, 0.2307, 0.9112], ["O", 0.12, 0.7478, 0.5551], ["O", 0.3816, 0.8887, 0.4464], ["O", 0.8328, 0.4055, 0.6406], ["Al", 0.4702, 0.4708, 0.8495], ["O", 0.8899, 0.3845, 0.4524], ["O", 0.4997, 0.0702, 0.4823], ["O", 0.6892, 0.4764, 0.9528], ["O", 0.2369, 0.773, 0.8932], ["O", 0.2268, 0.0726, 0.9627], ["O", 0.1761, 0.4718, 0.9539], ["O", 0.084, 0.4205, 0.6483], ["Hf", 0.6849, 0.5018, 0.6582], ["Al", 0.0944, 0.5817, 0.5383], ["Al", 0.9841, 0.1469, 0.5715], ["O", 0.9431, 0.016, 0.5427], ["Al", 0.7945, 0.6256, 0.5622], ["O", 0.8721, 0.3651, 0.9884], ["O", 0.2084, 0.2064, 0.7928], ["Al", 0.2282, 0.6395, 0.8638], ["O", 0.5368, 0.0745, 0.8882], ["Hf", 0.0602, 0.8332, 0.6888], ["O", 0.4537, 0.1238, 0.812], ["Al", 0.4744, 0.7067, 0.8914], ["O", 0.9572, 0.3717, 0.8877], ["O", 0.7863, 0.8476, 0.48], ["O", 0.4509, 0.165, 0.6796], ["O", 0.498, 0.4684, 0.4848], ["O", 0.1106, 0.5303, 0.8703], ["Al", 0.2091, 0.0461, 0.7825], ["O", 0.1527, 0.7596, 0.7387], ["O", 0.2169, 0.6636, 0.8082], ["O", 0.3759, 0.3691, 0.9868], ["O", 0.9555, 0.596, 0.5701], ["O", 0.7453, 0.2148, 0.482], ["Al", 0.344, 0.5356, 0.5997], ["O", 0.7282, 0.6108, 0.7728], ["Al", 0.6306, 0.3526, 0.9261], ["O", 0.1786, 0.1882, 0.6683], ["O", 0.5563, 0.2355, 0.9606], ["O", 0.899, 0.8195, 0.7298], ["Al", 0.7188, 0.192, 0.5357], ["O", 0.5349, 0.1177, 0.605], ["Al", 0.1182, 0.5973, 0.7596], ["O", 0.1982, 0.8326, 0.6492], ["Al", 0.9816, 0.7571, 0.5839], ["O", 0.2885, 0.0239, 0.7302], ["Al", 0.8269, 0.2442, 0.6276], ["O", 0.7562, 0.4163, 0.7166], ["O", 0.0782, 0.9975, 0.8952], ["Al", 0.9187, 0.9654, 0.759], ["O", 0.9968, 0.2006, 0.9479], ["O", 0.7328, 0.1722, 0.6682], ["Al", 0.2776, 0.2369, 0.8436], ["Al", 0.8578, 0.6592, 0.7378], ["O", 0.398, 0.7597, 0.7402], ["O", 0.5027, 0.7197, 0.9468], ["Al", 0.1097, 0.4102, 0.9084], ["O", 0.9425, 0.7807, 0.6392], ["O", 0.9704, 0.6451, 0.7881], ["Al", 0.6287, 0.1106, 0.9314], ["O", 0.6303, 0.6544, 0.4526], ["O", 0.2726, 0.7275, 0.4925], ["Hf", 0.4686, 0.0687, 0.5452], ["Al", 0.9035, 0.7454, 0.8275], ["Al", 0.8293, 0.1909, 0.8098], ["O", 0.2369, 0.2995, 0.4869], ["O", 0.1032, 0.4412, 0.7848], ["Al", 0.9815, 0.9746, 0.847], ["O", 0.7146, 0.53, 0.5308], ["O", 0.3752, 0.6237, 0.6583], ["O", 0.3474, 0.3758, 0.8229], ["O", 0.3253, 0.3717, 0.6227], ["Al", 0.8071, 0.9297, 0.5297], ["Al", 0.7792, 0.2447, 0.7191], ["O", 0.5537, 0.0011, 0.7343], ["O", 0.8539, 0.348, 0.8053], ["Al", 0.4778, 0.3092, 0.5973]]}, "structure_after_r2scan": {"lattice_angstrom": [[10.88, 0.0, 0.0], [0.0, 10.88, 0.0], [0.0, 0.0, 30.993]], "sites_fractional": [["Si", 0.0361, 0.0318, 0.4215], ["Si", 0.2179, 0.2421, 0.439], ["Si", 0.9887, 0.4941, 0.4413], ["Si", 0.2929, 0.7697, 0.4421], ["Si", 0.4755, 0.0012, 0.4358], ["Si", 0.789, 0.2813, 0.4386], ["Si", 0.541, 0.5337, 0.4412], ["Si", 0.7319, 0.7592, 0.4403], ["Si", 0.1227, 0.3869, 0.3949], ["Si", 0.3688, 0.1419, 0.3951], ["Si", 0.1358, 0.8612, 0.3971], ["Si", 0.3865, 0.6247, 0.3973], ["Si", 0.6372, 0.3841, 0.3974], ["Si", 0.8746, 0.1344, 0.3913], ["Si", 0.6226, 0.8896, 0.395], ["Si", 0.8748, 0.6372, 0.3997], ["Si", 0.007, 0.2576, 0.3492], ["Si", 0.2517, 0.0045, 0.3518], ["Si", 0.0004, 0.7498, 0.3522], ["Si", 0.2558, 0.5045, 0.3521], ["Si", 0.5058, 0.2584, 0.3526], ["Si", 0.751, 0.0026, 0.3501], ["Si", 0.5032, 0.7545, 0.3514], ["Si", 0.7574, 0.5073, 0.3519], ["Si", 0.125, 0.125, 0.3072], ["Si", 0.375, 0.375, 0.3072], ["Si", 0.125, 0.625, 0.3072], ["Si", 0.375, 0.875, 0.3072], ["Si", 0.625, 0.125, 0.3072], ["Si", 0.875, 0.375, 0.3072], ["Si", 0.625, 0.625, 0.3072], ["Si", 0.875, 0.875, 0.3072], ["Si", 0.0, 0.0, 0.2633], ["Si", 0.25, 0.25, 0.2633], ["Si", 0.0, 0.5, 0.2633], ["Si", 0.25, 0.75, 0.2633], ["Si", 0.5, 0.0, 0.2633], ["Si", 0.75, 0.25, 0.2633], ["Si", 0.5, 0.5, 0.2633], ["Si", 0.75, 0.75, 0.2633], ["Si", 0.125, 0.375, 0.2194], ["Si", 0.375, 0.125, 0.2194], ["Si", 0.125, 0.875, 0.2194], ["Si", 0.375, 0.625, 0.2194], ["Si", 0.625, 0.375, 0.2194], ["Si", 0.875, 0.125, 0.2194], ["Si", 0.625, 0.875, 0.2194], ["Si", 0.875, 0.625, 0.2194], ["Si", 0.0, 0.25, 0.1755], ["Si", 0.25, 0.0, 0.1755], ["Si", 0.0, 0.75, 0.1755], ["Si", 0.25, 0.5, 0.1755], ["Si", 0.5, 0.25, 0.1755], ["Si", 0.75, 0.0, 0.1755], ["Si", 0.5, 0.75, 0.1755], ["Si", 0.75, 0.5, 0.1755], ["Si", 0.125, 0.125, 0.1316], ["Si", 0.375, 0.375, 0.1316], ["Si", 0.125, 0.625, 0.1316], ["Si", 0.375, 0.875, 0.1316], ["Si", 0.625, 0.125, 0.1316], ["Si", 0.875, 0.375, 0.1316], ["Si", 0.625, 0.625, 0.1316], ["Si", 0.875, 0.875, 0.1316], ["Si", 0.0005, 0.0017, 0.0884], ["Si", 0.2509, 0.2449, 0.0885], ["Si", 0.0007, 0.4956, 0.0853], ["Si", 0.2494, 0.747, 0.0864], ["Si", 0.507, 0.9933, 0.0883], ["Si", 0.7485, 0.2483, 0.0888], ["Si", 0.4933, 0.5074, 0.0865], ["Si", 0.7518, 0.7407, 0.086], ["Si", 0.1175, 0.3532, 0.043], ["Si", 0.3817, 0.1204, 0.0468], ["Si", 0.1266, 0.8793, 0.0448], ["Si", 0.3589, 0.6171, 0.0373], ["Si", 0.6233, 0.3778, 0.0474], ["Si", 0.8643, 0.1152, 0.0448], ["Si", 0.613, 0.8533, 0.043], ["Si", 0.8765, 0.6181, 0.038], ["Si", 0.9675, 0.2487, 0.9983], ["Si", 0.2741, 0.9865, 0.0027], ["Si", 0.986, 0.7756, 0.0009], ["Si", 0.2534, 0.4532, 0.9975], ["Si", 0.4792, 0.2722, 0.0061], ["Si", 0.7614, 0.9607, 0.0057], ["Si", 0.4628, 0.763, 0.9935], ["Si", 0.7632, 0.4639, 0.9984], ["O", 0.1218, 0.1239, 0.4489], ["Al", 0.1811, 0.3008, 0.6269], ["Al", 0.0292, 0.1382, 0.6804], ["O", 0.5841, 0.5955, 0.8667], ["Al", 0.5833, 0.4426, 0.532], ["O", 0.7253, 0.6257, 0.6124], ["O", 0.4712, 0.8304, 0.8601], ["O", 0.445, 0.8838, 0.6627], ["O", 0.9872, 0.5556, 0.7137], ["O", 0.3511, 0.6943, 0.5847], ["O", 0.8351, 0.1052, 0.7567], ["O", 0.3486, 0.2931, 0.7284], ["O", 0.8606, 0.8857, 0.8091], ["Hf", 0.5931, 0.0274, 0.6573], ["Al", 0.0989, 0.8242, 0.9086], ["O", 0.7034, 0.8897, 0.6462], ["Al", 0.1832, 0.1037, 0.9111], ["O", 0.377, 0.221, 0.5558], ["Al", 0.3496, 0.7677, 0.6368], ["Hf", 0.9673, 0.462, 0.8282], ["O", 0.8445, 0.2231, 0.5706], ["O", 0.9934, 0.8032, 0.8658], ["Al", 0.2594, 0.3692, 0.7705], ["O", 0.835, 0.5968, 0.8488], ["O", 0.6056, 0.2854, 0.5516], ["O", 0.0234, 0.9975, 0.7077], ["O", 0.0573, 0.99, 0.7937], ["O", 0.9446, 0.2632, 0.7028], ["Al", 0.2756, 0.7716, 0.7779], ["O", 0.4878, 0.4668, 0.5777], ["Al", 0.6489, 0.4645, 0.7534], ["O", 0.2234, 0.4776, 0.5573], ["O", 0.1274, 0.2364, 0.5738], ["O", 0.3706, 0.8813, 0.9857], ["O", 0.6753, 0.1556, 0.8152], ["O", 0.2975, 0.0827, 0.8687], ["O", 0.3011, 0.914, 0.8036], ["Al", 0.6888, 0.5724, 0.827], ["Al", 0.5769, 0.1105, 0.7701], ["Al", 0.497, 0.3049, 0.699], ["O", 0.3716, 0.5659, 0.876], ["Al", 0.8976, 0.2163, 0.9027], ["O", 0.5262, 0.4866, 0.7152], ["Al", 0.2835, 0.785, 0.543], ["O", 0.9657, 0.1335, 0.6289], ["O", 0.8741, 0.8719, 0.9916], ["Al", 0.3099, 0.1538, 0.701], ["O", 0.6117, 0.2442, 0.7382], ["O", 0.8374, 0.7831, 0.5604], ["O", 0.0498, 0.7535, 0.955], ["O", 0.5378, 0.3322, 0.8782], ["O", 0.5672, 0.3499, 0.6477], ["Al", 0.4113, 0.973, 0.8497], ["Al", 0.5568, 0.1851, 0.8512], ["Al", 0.2466, 0.3119, 0.5406], ["O", 0.7583, 0.6438, 0.6899], ["O", 0.2715, 0.5181, 0.74], ["O", 0.0531, 0.5434, 0.485], ["O", 0.3598, 0.926, 0.551], ["O", 0.9073, 0.1156, 0.8553], ["O", 0.704, 0.0015, 0.96], ["Al", 0.9664, 0.4204, 0.6814], ["Al", 0.4238, 0.904, 0.7191], ["O", 0.6844, 0.0255, 0.5407], ["O", 0.5882, 0.451, 0.8053], ["O", 0.1813, 0.262, 0.8897], ["Al", 0.7798, 0.7516, 0.6465], ["Al", 0.3919, 0.59, 0.7127], ["O", 0.7349, 0.2212, 0.9107], ["O", 0.1262, 0.7406, 0.5553], ["O", 0.3824, 0.8881, 0.4474], ["O", 0.8379, 0.394, 0.6401], ["Al", 0.4716, 0.462, 0.8486], ["O", 0.8923, 0.3826, 0.4529], ["O", 0.5038, 0.0679, 0.4815], ["O", 0.6885, 0.4704, 0.9521], ["O", 0.2343, 0.7607, 0.8925], ["O", 0.2301, 0.0662, 0.9617], ["O", 0.1751, 0.4632, 0.9529], ["O", 0.0891, 0.4093, 0.6482], ["Hf", 0.6893, 0.4903, 0.6567], ["Al", 0.1001, 0.5754, 0.5371], ["Al", 0.9892, 0.1377, 0.5709], ["O", 0.9472, 0.0067, 0.5424], ["Al", 0.8002, 0.616, 0.5607], ["O", 0.8714, 0.3619, 0.9876], ["O", 0.2107, 0.1955, 0.7912], ["Al", 0.2282, 0.6272, 0.8634], ["O", 0.5358, 0.0671, 0.8881], ["Hf", 0.0633, 0.8228, 0.6881], ["O", 0.4592, 0.1077, 0.8109], ["Al", 0.474, 0.6986, 0.8913], ["O", 0.9551, 0.3609, 0.8866], ["O", 0.7868, 0.8416, 0.4796], ["O", 0.4542, 0.1533, 0.6788], ["O", 0.4993, 0.466, 0.4851], ["O", 0.1099, 0.5181, 0.8693], ["Al", 0.2106, 0.0347, 0.7814], ["O", 0.154, 0.7471, 0.7381], ["O", 0.2201, 0.6513, 0.8075], ["O", 0.3748, 0.3656, 0.9863], ["O", 0.9612, 0.5885, 0.5691], ["O", 0.7513, 0.2099, 0.4814], ["Al", 0.349, 0.5259, 0.599], ["O", 0.7313, 0.6012, 0.7716], ["Al", 0.6317, 0.3449, 0.9258], ["O", 0.1826, 0.1784, 0.6678], ["O", 0.5543, 0.2309, 0.9604], ["O", 0.9023, 0.8084, 0.7289], ["Al", 0.7239, 0.1852, 0.5347], ["O", 0.5397, 0.1117, 0.6044], ["Al", 0.1205, 0.5856, 0.7591], ["O", 0.2023, 0.8219, 0.6491], ["Al", 0.9859, 0.7494, 0.5827], ["O", 0.2917, 0.0126, 0.7292], ["Al", 0.8318, 0.2323, 0.6274], ["O", 0.7573, 0.4054, 0.7159], ["O", 0.0805, 0.9879, 0.8945], ["Al", 0.9212, 0.9535, 0.7583], ["O", 0.9946, 0.1949, 0.9484], ["O", 0.7378, 0.1602, 0.6677], ["Al", 0.2734, 0.2292, 0.8428], ["Al", 0.8609, 0.6484, 0.7368], ["O", 0.3993, 0.7485, 0.739], ["O", 0.501, 0.7129, 0.9466], ["Al", 0.1065, 0.3996, 0.9082], ["O", 0.9461, 0.7713, 0.6382], ["O", 0.9739, 0.6346, 0.7879], ["Al", 0.6254, 0.104, 0.932], ["O", 0.6297, 0.6528, 0.4537], ["O", 0.2731, 0.7234, 0.4911], ["Hf", 0.4748, 0.061, 0.5439], ["Al", 0.9054, 0.7345, 0.8272], ["Al", 0.832, 0.179, 0.8092], ["O", 0.2403, 0.299, 0.4858], ["O", 0.1057, 0.4294, 0.7841], ["Al", 0.9823, 0.964, 0.8467], ["O", 0.7201, 0.5189, 0.53], ["O", 0.3756, 0.6131, 0.657], ["O", 0.3486, 0.3649, 0.8221], ["O", 0.3306, 0.3609, 0.6218], ["Al", 0.8108, 0.9214, 0.5289], ["Al", 0.7817, 0.2343, 0.7187], ["O", 0.5578, 0.989, 0.7326], ["O", 0.8572, 0.3357, 0.8037], ["Al", 0.4831, 0.2978, 0.5964]]}, "definitions": "The barrier for holes is the channel's valence edge less the insulator's, and that for electrons is the insulator's conduction edge less the channel's. By our own rule, the glass's valence edge passes over one filled level for every 20 anions, which in oxides usually puts it 0.2 to 0.7 eV under the highest, and with nitrogen can put it further. Its conduction edge passes over up to as many empty levels that are spread over fewer than ten atoms.", "run_times": ["r²SCAN and HSE06 on the channel's crystal in our DFT code (8 atoms): 26 s on 16 vCPUs (Intel Xeon).", "melt, quench and vibrations of the glass with PET-MAD, 6 runs (120 atoms): 1,011 to 3,952 s each on 4 vCPUs (AMD EPYC, Intel Xeon).", "r²SCAN relaxation of the glass in our DFT code, 6 runs (120 atoms): 106 to 282 s each on 16 vCPUs (AMD EPYC, Intel Xeon).", "levels of the glass in our DFT code, once with HSE06 and twice with dielectric-dependent PBE0, 6 runs (120 atoms): 231 to 403 s each on 16 vCPUs (AMD EPYC, Intel Xeon).", "melt and quench of the insulator on the channel with PET-MAD, 10 runs (234 atoms): 991 to 3,363 s each on 16 vCPUs (AMD EPYC).", "r²SCAN relaxation of the stack in our DFT code, 10 runs (234 atoms): 95 to 232 s each on 16 vCPUs (AMD EPYC, Intel Xeon)."]}